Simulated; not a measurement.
{"formula": "Ca2TiWO6", "space_group": "P2_1/c", "property": "altermagnetism and spin splitting", "method": {"name": "r²SCAN+U (U = 1.4 eV on Ti and 3 eV on W)", "program": "dft", "known_error": "Its classing of a given order agreed with a second analysis for all 137 antiferromagnets in our tests, so it is as sure as the calculated order and structure."}, "notes": ["These values belong to the calculated collinear order, which may well not be the real one, and another order would have others.", "The values leave out spin–orbit coupling.", "The remaining notes are on the crystal's structure and ground state.", "The gap in r²SCAN+U may be too narrow, but a U on Mo or W can also open a gap in a crystal that is really a metal.", "The magnetic orders were compared without spin–orbit coupling, which is strong on W, and can change which is lowest.", "r²SCAN+U can choose the wrong magnetic order, or give one to a crystal that really has none."], "caution": "The crystal's structure or ground state is in some doubt; see the notes after the results.", "structure": {"cell": {"a": 5.43, "b": 5.567, "c": 9.44, "beta": 125.44}, "sites": [["Ca", "4e", 0.2626, 0.0487, 0.7488], ["Ti", "2a", 0, 0, 0], ["W", "2d", 0.5, 0, 0.5], ["O", "4e", 0.1596, 0.0254, 0.2478], ["O", "4e", 0.2444, 0.7165, 0.0481], ["O", "4e", 0.3397, 0.2068, 0.0458]], "relaxed_in": "r²SCAN+U (U = 1.4 eV on Ti and 3 eV on W)", "starting_structure": "a calculated one from the Materials Project"}, "values": {"is_altermagnet": false, "largest_spin_moment_within_a_sphere_μB": 0.85}, "ground_state": {"method": "r²SCAN+U", "program": "dft", "energy_above_hull_meV_per_atom": 51, "magnetic_order": "antiferromagnetic"}, "notes_on_the_results": {"notes": ["In the calculated order, spins are opposed in all of the W–W pairs at 5.43 Å and in half at 5.46 Å. The real crystal's pattern can be another.", "It isn't an altermagnet, since a translation takes one spin's atoms to the other's, which makes the two spins' bands the same at every k-point. Of the orders that were searched, the best altermagnet lies 22 meV per W higher. That compares the best order of each sort on the structure and k-points of the search's rougher runs, and so leaves out what each gains by relaxing. The two oppose about the same shares of the near pairs of spins, so a list of orders by those shares may show them as one.", "The remaining notes are on the crystal's structure and ground state.", "The lowest calculated mixture of competing phases rests on the fitted energy of W, with which that metal's compounds are usually off by 0.1 eV for each of its atoms, and seldom by over 0.3. Alloys and other metal-rich compounds of W are left out in r²SCAN+U, and one of them might lower the mixture."]}}